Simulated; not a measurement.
{"property": "capture of carriers at a defect's level", "host": "wurtzite GaN", "formula": "GaN", "space_group": "P6_3mc", "defect": "Pb on a site of Ga", "symbol": "Pb_Ga", "level": "(+1/0)", "series": ["Capture at the levels of Pb_Ga in wurtzite GaN", "Capture at the (+1/0) level of Pb_Ga in wurtzite GaN, alone and with a neighbouring defect", "Capture at the (+1/0) level of defects on a site of Ga in wurtzite GaN", "Capture at the (+1/0) level of Pb on a cation's site, in several hosts"], "method": "Every value is calculated by DFT, and not measured, in our plane-wave PAW DFT code. Each is under its method's name: the screened hybrid HSE06; DD-r²SCAN, which is r²SCAN with a share of 1/ε∞ = 0.184 of unscreened exact exchange; the middle-range hybrid HISS; or plain r²SCAN, whose gap is too narrow. The cell has 156 sites, on r²SCAN's lattice, with one mean-value k-point and smooth cutoffs centred on 480 eV (HSE06 and HISS) and 510 eV (DD-r²SCAN and r²SCAN). Each charge's start came from a search of many sites, shapes and spins in r²SCAN and HSE06. HSE06 relaxed those starts. To find two states that a downhill path joins, one charge's structure is then given the other charge and relaxed. Each method relaxed both states at those spins, and followed each along the line through the minima, with closed shells kept unpolarised. Lower electronic states were searched for at both minima's structures, and not at the other points. The points take a looser SCF tolerance than the default, which moved a test's energy by under 0.2 meV. Where the carrier leaves its orbital on the defect, the difference of the two curves is extended as a straight line. Levels have Kumagai and Oba's correction (Phys. Rev. B 89, 195205), and count from that method's own band edges. The ions beyond the cell are added, as a second vibration that a point charge displaces, to the relaxation energies, Huang–Rhys factors, light, barriers and cross-sections. Cross-sections follow Alkauskas, Yan and Van de Walle (Phys. Rev. B 90, 075202), on each method's anharmonic curves. All take HSE06's electron–phonon coupling with the bands within 26 meV of the edge, uncorrected for the cell's charge, and a point charge's Sommerfeld factor at HSE06's harmonic mean mass. That analysis is by our own code. There is no spin–orbit coupling, dispersion term, vibrational entropy or narrowing of the gap by vibrations.", "lab_check": {"result": "This kind missed most of the marks that were set before it was compared with measurements. Only its levels passed. The figures are HSE06's, mostly for Si, Ge and GaN, and no gate oxide or silicon nitride was checked.", "levels": "Passed in HSE06 and DD-r²SCAN, and missed in the other two. 55 of 57 were found, and missed by 0.13 eV on average (10% of the gap), and by up to 0.67. DD-r²SCAN's missed by 0.13, HISS's by 0.18 and r²SCAN's by 0.28. Differences within a host missed by 0.14 eV, which is 90% of their mean size, though those over 0.2 eV had the right sign in 93% of pairs. The only three in oxides (Ga₂O₃ and ZnO) were all about 0.4 eV too shallow (34 to 71% of their depth). HSE06's gaps of GaN and AlN are 8% too narrow, and the other hybrids' 5 to 16% too wide. Oxides' gaps may be further off.", "relaxation_energies": "Missed. 20 were too large by 0.17 eV on average (53% of the measured mean), as an offset and not a factor, and the other hybrids' were larger still. In GaN about 0.07 eV of that comes from how the measured ones are defined. Changes within a host were good to 28%, and those over 0.1 eV had the right sign in 96% of pairs. Ten phonon energies were 37% too low, largely as they leave out the ions beyond the cell.", "light": "Missed. All 16 energies were too low, by 0.45 eV on average (17%; DD-r²SCAN's missed by 12% and HISS's by 11%) and by up to 1.3 in ZnO, though changes over 0.2 eV within a host all had the right sign. Ten widths in GaN were within 11% on average, but their order was unreliable.", "cross_sections": "Missed badly. 30 of 44 got a value. The 16 that release under three times their relaxation energy were off by a median factor of 10, and by up to 10⁵. The other 14 were off by a median factor of about 6,000, and by up to 10¹⁰ or more, nearly all too low, as were all 7 at attractive centres.", "barriers": "Missed. The cross-sections' own had a value for only 11, which missed by 0.02 eV on average, or as much as their size. Of the 16 classical barriers on the curves, 8 were under 0.1 eV, and the rest were 0.12 to 2.3 eV. So a high barrier or a small cross-section here doesn't show that the real capture is slow."}, "known_error": "A random sample, of 69 levels of 25 defects, was repeated in HSE06 in a cell about twice as large, at one k-point. In gaps over 2 eV the levels moved by 0.3% of the gap on average, the relaxation energies by 1.5% of their mean and the barriers by 5% of theirs. In narrower gaps those were 1.3%, 7% and 27%, the last mostly in a few cases. Cross-sections typically moved under twofold, but at worst by over 10⁵ (in Ge). By the later, fuller set of those repeats, about one in nine distances between the minima, and one in seven Huang–Rhys factors, moved by 10% or more. Searching 26 crossings in all coordinates changed their barriers by about 20% of their mean, and lowered 5 by over 0.1 eV. In a small cell, VASP's HSE06 repeated 172 sums of the two relaxation energies to 0.3% of their mean in the wider gaps, and to 0.5% in the narrower. In one more it ended in another electronic state, and was 55% higher. A barrier that rests on an extended curve is rough. Searching 47 defects again, with three times the random moves, found a state that was over 0.1 eV lower at 5 of their 154 stable charges (3%), all in oxides.", "definitions": "Q is the mass-weighted distance along the straight line from the higher charge's minimum (x = 0) to the lower's (x = 1). A charge's relaxation energy is its energy at the other's structure above its own minimum. Its phonon energy is from the cell's curvature along Q about that minimum, and its Huang–Rhys factor counts the phonons in its relaxation. A barrier on the curves is the least classical energy at which the two states meet, with the carrier at its band's edge. Tunnelling or a crossing off the line can make a real activation energy far lower, and a repulsive centre's field adds to it. Marcus's is (released − λ)²/4λ, for the mean relaxation energy λ, where the two are within twofold. A capture is inverted if it releases more than the final charge's relaxation energy. Light's energies are vertical ones, between the level and that band's edge. They're given where they lie in the gap and both charges keep the carrier on the defect, and don't show that it glows. A width is at half height, for a Gaussian. It takes one vibration along the line for all those in the cell, and so is narrower than they would give wherever soft and stiff ones both take part. A cross-section is for direct capture by many phonons alone, into one final structure, and is the coefficient over √(3kT/m), with the density-of-states mass. It leaves out capture through excited or hydrogen-like states, other vibrations, Auger capture and light, so a real one can be far larger. The carrier is taken to be in its band, though many oxides trap holes by themselves. A host's atom between the sites, with an empty site beside it, has sometimes just swung aside by about 1 Å, with its bonds whole. A small v is a vacancy.", "band_gap_eV": {"HSE06": 3.21, "DD-r²SCAN": 3.69, "HISS": 4.06, "r²SCAN": 2.36}, "level_above_valence_band_eV": {"HSE06": 2.73, "DD-r²SCAN": 2.9, "HISS": 3.21, "r²SCAN": 2.05}, "distance_between_the_minima_u½Å": {"HSE06": 1.11, "DD-r²SCAN": 1.13, "HISS": 1.16, "r²SCAN": 1.08}, "longest_move_of_an_atom_Å": {"HSE06": 0.14, "DD-r²SCAN": 0.14, "HISS": 0.15, "r²SCAN": 0.13}, "part_of_each_relaxation_energy_from_ions_beyond_the_cell_eV": 0.14, "states": [{"charge": 1, "net_spin_μB": 0, "structure_in_HSE06": "One Pb lies on a 4-fold site of Ga, with 4 N at 2.12 to 2.13 Å.", "relaxation_energy_eV": {"HSE06": 0.72, "DD-r²SCAN": 0.74, "HISS": 0.84, "r²SCAN": 0.64}, "phonon_energy_meV": {"HSE06": 66, "DD-r²SCAN": 66, "HISS": 70, "r²SCAN": 63}, "Huang_Rhys_factor": {"HSE06": 10.0, "DD-r²SCAN": 11.0, "HISS": 12.0, "r²SCAN": 9.4}}, {"charge": 0, "net_spin_μB": 1, "structure_in_HSE06": "One Pb lies on a 4-fold site of Ga, with 4 N at 2.23 to 2.25 Å.", "relaxation_is_a_rough_one_from_an_extended_curve_in": "HSE06 and r²SCAN", "relaxation_energy_eV": {"HSE06": 0.62, "DD-r²SCAN": 0.65, "HISS": 0.76, "r²SCAN": 0.54}, "phonon_energy_meV": {"HSE06": 57, "DD-r²SCAN": 58, "HISS": 61, "r²SCAN": 54}, "Huang_Rhys_factor": {"HSE06": 10.0, "DD-r²SCAN": 10.0, "HISS": 12.0, "r²SCAN": 8.9}}], "electron_capture": {"reaction": "Pb_Ga(+1) + e⁻ → Pb_Ga(0)", "centre": "attractive", "energy_released_eV": {"HSE06": 0.48, "DD-r²SCAN": 0.79, "HISS": 0.85, "r²SCAN": 0.32}, "barrier_rests_on_an_extended_curve_in": "HSE06, DD-r²SCAN, HISS and r²SCAN", "barrier_on_the_curves_eV": {"HSE06": 0.01, "DD-r²SCAN": 0.01, "HISS": 0.0, "r²SCAN": 0.03}, "Marcus's_barrier_eV": {"HSE06": 0.01, "DD-r²SCAN": 0.0, "HISS": 0.0, "r²SCAN": 0.03}, "emitted_light_eV": {"DD-r²SCAN": 0.14, "HISS": 0.09}, "absorbed_light_that_frees_the_carrier_eV": {"HSE06": 1.2, "DD-r²SCAN": 1.54, "HISS": 1.69, "r²SCAN": 0.96}, "doubts_on_the_cross_section": "A value over 2.1e-13 cm² passes what s-wave scattering allows at 300 K, so it only shows that the capture is very fast.", "direct_multiphonon_cross_section_at_300_K_cm²": {"HSE06": 1.4e-12, "DD-r²SCAN": 1.7e-12, "HISS": 1.9e-12, "r²SCAN": 7.8e-13}, "its_range_among_the_hybrids_in_decades": 0.1, "in_HSE06": {"coupling_eV_per_u½Å": 0.41, "coupling_taken_at": "Pb_Ga(0)", "Sommerfeld_factor_at_300_K": 7.4, "coefficient_at_300_K_cm³_per_s": 3.6e-05, "cross_section_cm²": {"150 K": 2.9e-12, "450 K": 8.4e-13}, "its_activation_energy_near_300_K_eV": -0.03}}, "hole_capture": {"reaction": "Pb_Ga(0) + h⁺ → Pb_Ga(+1)", "centre": "neutral", "energy_released_eV": {"HSE06": 2.73, "DD-r²SCAN": 2.9, "HISS": 3.21, "r²SCAN": 2.05}, "Marcus's_barrier_eV": {"HSE06": 1.59, "DD-r²SCAN": 1.73, "HISS": 1.81, "r²SCAN": 0.9}, "emitted_light_eV": {"HSE06": 2.01, "DD-r²SCAN": 2.15, "HISS": 2.37, "r²SCAN": 1.4}, "its_width_at_0_K_eV": {"HSE06": 0.52, "DD-r²SCAN": 0.52, "HISS": 0.56, "r²SCAN": 0.48}, "absorbed_light_that_frees_the_carrier_eV": {"DD-r²SCAN": 3.55, "HISS": 3.97}, "doubts_on_the_cross_section": "In HSE06 the capture releases over three times its relaxation energy, where one vibration gives far too little, and other routes usually take over. The coupling along the line is very weak, as it is where symmetry forbids it, so other vibrations, or a band just past the edge, may carry the capture.", "direct_multiphonon_cross_section_at_300_K_cm²": {"HSE06": "under 1e-24", "DD-r²SCAN": "under 1e-24", "HISS": "under 1e-24", "r²SCAN": 8.9e-24}, "in_HSE06": {"coupling_eV_per_u½Å": 0.0022, "coupling_taken_at": "Pb_Ga(0)", "Sommerfeld_factor_at_300_K": 1.0}}, "agreement_between_methods": {"the_level_lies": {"in the gap's upper half": "HSE06, DD-r²SCAN, HISS and r²SCAN"}, "the_lower_barrier_on_the_curves_is": {"the electron's": "HSE06, DD-r²SCAN, HISS and r²SCAN"}, "the_electron's_capture_is": {"not inverted": "HSE06 and r²SCAN", "inverted": "DD-r²SCAN and HISS"}, "the_hole's_capture_is": {"inverted": "HSE06, DD-r²SCAN, HISS and r²SCAN"}, "range_of_λ_among_the_hybrids_as_percent_of_its_mean": 18}, "atoms_in_HSE06": {"orbital_that_takes_the_carrier": "By Löwdin's projections at x = 0.5 and one k-point, which can make like atoms differ, it has 24% on Pb1 (mostly s), 13% on N4 (mostly p), 12% on N3 (mostly p), 12% on N2 (mostly p) and 12% on N1 (mostly p), and 7% on the half of the atoms that is furthest from the defect.", "bonds_and_near_distances_that_change_most_Å_from_+1_to_0": ["N4–Pb1 2.127 → 2.245", "N2–Pb1 2.117 → 2.227", "N1–Pb1 2.116 → 2.226", "N3–Pb1 2.117 → 2.226", "Ga1–N3 1.968 → 1.926", "Ga2–N2 1.968 → 1.926"], "columns": "atom | place at x = 0, in Å from the defect's middle | move to x = 1, in Å | moments at x = 0 and 1, in μB | Bader charges likewise", "nearest_atoms": ["Pb1 | 0.00 0.00 0.00 | 0.00 0.00 0.02 | 0.00 0.18 | 1.66 1.32", "N1 | -1.73 -1.00 -0.69 | -0.08 -0.04 -0.04 | 0.00 0.15 | -1.56 -1.60", "N3 | 0.00 2.00 -0.69 | 0.00 0.09 -0.04 | 0.00 0.15 | -1.56 -1.60", "N4 | 0.00 0.00 2.13 | 0.00 0.00 0.14 | 0.00 0.17 | -1.57 -1.61", "Ga1 | 0.00 1.88 -2.65 | 0.00 0.01 0.01 | 0.00 0.01 | 1.69 1.69", "Ga2 | 1.63 -0.94 -2.65 | 0.01 0.00 0.01 | 0.00 0.01 | 1.69 1.69"]}, "curves_in_HSE06": {"columns": "x | Q in u½Å | the cell's energy in eV above its own minimum, of Pb_Ga(+1) | of Pb_Ga(0). Brackets mark a point that the curve leaves out, as one charge's electrons are changing their state there or before it, and a dash one that wasn't obtained.", "points": ["-1.79 | -1.99 | 2.626 | –", "-1.36 | -1.51 | 1.423 | –", "-0.92 | -1.03 | 0.622 | (1.479)", "-0.48 | -0.53 | 0.156 | (0.908)", "0.00 | 0.00 | 0.000 | (0.459)", "0.25 | 0.28 | 0.039 | 0.266", "0.50 | 0.56 | 0.153 | 0.120", "0.75 | 0.83 | 0.334 | 0.030", "1.00 | 1.11 | 0.575 | 0.000", "1.54 | 1.71 | 1.278 | 0.136", "2.14 | 2.38 | 2.304 | 0.584", "2.80 | 3.11 | 3.640 | 1.376", "3.53 | 3.93 | 5.323 | 2.570"]}, "host_crystal": {"primitive_cell_Å": ["3.1839 0.0000 0.0000", "-1.5920 2.7574 0.0000", "0.0000 0.0000 5.1846"], "supercell_matrix": [[3, -1, 1], [-2, -3, 2], [1, -2, -2]], "nearest_image_Å": 12.6, "means_over_directions_in_r²SCAN": {"optical_permittivity": 5.43, "static_permittivity": 9.95, "mean_longitudinal_optical_phonon_meV": 91}, "masses_of_one_band_and_valley_in_HSE06": {"electron": {"density_of_states": 0.2, "harmonic_mean": 0.2}, "hole": {"density_of_states": 1.4, "harmonic_mean": 0.51}}}, "run_times": ["HSE06 relaxation and search for lower electronic states in our DFT code, 3 runs (156 atoms): 17 to 19 s each on one H200.", "HSE06 in our DFT code: both charges' relaxations, the points of both curves, and the searches for lower electronic states (156 atoms): 133 s on one H200.", "HSE06 relaxation of the perfect supercell, and band edges in the primitive cell, in our DFT code (156 atoms): 19 s on one H200.", "HSE06 electron–phonon couplings with the band edges in our DFT code (156 atoms): 102 s on one H200.", "DD-r²SCAN in our DFT code: both charges' relaxations, the points of both curves, and the searches for lower electronic states (156 atoms): 165 s on one H200.", "DD-r²SCAN relaxation of the perfect supercell, and band edges in the primitive cell, in our DFT code (156 atoms): 17 s on one H200.", "HISS in our DFT code: both charges' relaxations, the points of both curves, and the searches for lower electronic states (156 atoms): 187 s on one H200.", "HISS relaxation of the perfect supercell, and band edges in the primitive cell, in our DFT code (156 atoms): 28 s on one H200.", "r²SCAN in our DFT code: both charges' relaxations, the points of both curves, and the searches for lower electronic states (156 atoms): 419 s on 32 vCPUs (AMD EPYC).", "r²SCAN relaxation of the perfect supercell, and band edges in the primitive cell, in our DFT code (156 atoms): 12 s on one H200."]}